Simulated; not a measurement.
{"what": "One H atom of 5 eV hits bare Si(100), with buckled dimers (p(2×2)), after adding 13.5 F per nm², along the normal, as an ion from a plasma would", "aimed_at": "point 1 of an evenly scattered sequence", "series": "Other records change one of the energy, the projectile, the angle, the aim and the surface.", "method": "Born–Oppenheimer dynamics on r²SCAN forces from plane-wave PAW DFT in VASP, at a cutoff of 400 eV, with the PAW files Si_GW, H_GW and F_GW_new, the Γ point, Gaussian smearing of 0.08 eV and no dipole correction. Our script moved the atoms by velocity Verlet, with a varying time step. The slab was relaxed in r²SCAN, to forces of 0.04 eV/Å, and starts at rest, with no thermal or zero-point motion. The H arrives as a neutral atom with 5 eV far from the surface, and stands for an ion that has been neutralised on its way in. It starts spin-polarised, and the total spin is free to change. The atoms at the slab's back are on weak springs, with friction and a mass of at least 16 daltons, so that they take up the shock as a deep solid would. Atoms over 6.1 Å to the side of the first contact have a weaker friction, which takes up what would have spread sideways, unless the projectile has touched them or they're off their sites. Spin-polarised states are tried as atoms come loose. They're also tried every 70 steps while a bond is broken. From 55 fs on, up to 32 more trials come every four steps while a recoil of B, C, N, O, S, Se, Mo or W that has been torn from its bonds has no moment, or has come back with a high spin (when a lower one is tried), and up to 20 of them every ten steps while a bond is broken and there's no spin. A torn recoil counts as loose. If a trial's state is lower, and the atom or group that gains the moment is loose, that gets the difference back as motion, having been pulled back by too high a state. Otherwise the difference is lost. Whatever comes clear of the slab is taken out of the cell, and its energy is corrected for the rest of its way by calculating it and the slab apart. The run ends 60 fs after the last atom had 1 eV or was on its way out, or at a limit of time or steps. It goes on for up to 510 fs after the hardest collision while a halogen, or a projectile heavier than He, is driven in and most of the energy is potential, since it may then rebound. If a bond has changed, an atom other than H is over 2 Å from its place, or the slab has gained or lost an atom, it's then relaxed with its back held, which is a sudden quench.", "surface": "The slab was cut from the bulk crystal, with 7 atomic layers and an H-capped back. The lowest 2 layers and their H are held. The p(2×2) buckling stands in for the real face's closely related c(4×2). The modified layer is the lowest of 15,369 structures that a search on learned potentials tried, of which r²SCAN+rVV10 in our DFT code relaxed and ranked the best. It needn't be the form that a plasma leaves. For this impact it was repeated sideways, to 2 times the area. The cell is Si₁₁₂F₃₂H₃₂, over 236 Å², and 10.9 Å thick. Here only 64 atoms count as its back, and the rest are free. Before the impact, as judged by distance, 32 of the cell's 32 F atoms are already bonded to the host (as 4 SiF, 8 SiF₂ and 4 SiF₃).", "known_errors": "This is one trajectory, and no yield or mean. The first collision changes smoothly with the aim and the energy, but what leaves and what damage stays can change wholly with a shift of a few tenths of an Å, as a real surface's vibrations would bring. The surface is undamaged, where one under a plasma is soon disordered. The electrons stay in their ground state, so an ion's neutralisation energy and any heating of the electrons are left out. Along the part of its path that lies no more than 1 Å outside the slab, Lindhard and Scharff's formula puts the projectile's loss to them at 1.1 eV (22% of its energy), which is only a rough guide for so slow an atom. The usual cells' sizes and frictions were tested with the learned potential NEP89 and a ZBL repulsion, on 780 impacts of Ar at 25 to 75 eV on 13 surfaces, against cells of about 800 to 1,500 atoms, which for the amorphous ones were wider but no deeper. The projectile's fate was the same in 97%, and the energy that it kept differed by a mean 0.4% of the impact's. Where either cell lost an atom off its top, both lost as many in about 70%. The counts of broken bonds differed by 28% of their mean. This sort of impact hasn't been checked against measurements.", "depths": "Depths count down from the host's top, which is the highest atom of its own elements in the slab at rest, outside any loose molecule, and are negative above that. Bonds are judged by distance.", "first_atoms_near_the_line_of_flight_in_r²SCAN": [{"atom": "F", "depth_Å": -0.98, "off_the_line_by_Å": 0.72, "bonded_to": "1 Si", "its_shortest_bond_Å": 1.6, "Bader_charge_e": -0.84}, {"atom": "Si", "depth_Å": 0.19, "off_the_line_by_Å": 1.81, "bonded_to": "3 Si and 1 F", "its_shortest_bond_Å": 1.6, "Bader_charge_e": 0.87}, {"atom": "F", "depth_Å": 0.81, "off_the_line_by_Å": 1.44, "bonded_to": "1 Si", "its_shortest_bond_Å": 1.62, "Bader_charge_e": -0.86}, {"atom": "Si", "depth_Å": 2.35, "off_the_line_by_Å": 1.8, "bonded_to": "4 Si", "its_shortest_bond_Å": 2.33}], "the_hardest_collision": {"about": "The step with the greatest force on the projectile, before anything had left. Its potential energy counts from the slab at rest and the projectile far away, and is a single point in each method on r²SCAN's structures. ", "fs": 16.5, "depth_Å": 0.5, "nearest_atom": "F", "distance_Å": 0.76, "r²SCAN_force_eV_per_Å": 20.3, "the_projectile's_kinetic_energy_eV": 1.59, "potential_energy_eV": {"r²SCAN": 3.11, "r²SCAN+rVV10": 3.05, "PBEsol": 2.7, "RPBE": 3.17}, "the_methods'_spread": "0.47 eV, which is 9% of the impact's energy"}, "starting_structure": {"about": "36 atoms at and beneath the first contact, relaxed in r²SCAN. All places are in Cartesian Å, with x and y from the aim, and z from the host's top. The line of flight crosses x = y = 0 at z = 2.95.", "cell": [[10.872, 10.872, 0.0], [-10.872, 10.872, 0.0], [0.0, 0.0, 24.9]], "r²SCAN_gap_on_these_k-points_eV": 1.62, "atoms": ["F 0.38 0.60 0.98", "F -2.54 -1.67 0.95", "F 3.35 3.50 0.78", "F 3.62 0.01 0.70", "F 1.20 4.84 0.59", "F 1.09 -2.90 0.53", "F -4.49 2.67 0.50", "F -1.41 4.64 0.39", "F 4.21 -2.55 0.37", "F -4.62 -0.41 0.35", "Si 1.97 3.58 0.00", "Si 1.03 1.49 -0.19", "Si -3.22 -0.88 -0.23", "F -2.96 -4.29 -0.22", "F -2.40 0.46 -0.53", "F 3.19 -4.66 -0.55", "Si 3.11 0.36 -0.78", "F -0.44 -1.37 -0.81", "Si 0.69 -2.52 -0.96", "Si -4.84 2.99 -1.02", "Si 4.85 1.30 -2.12", "Si -0.44 -4.18 -2.14", "Si 2.34 -1.38 -2.16", "Si -3.13 4.01 -2.23", "Si -3.62 -1.88 -2.29", "Si 0.19 1.79 -2.35", "Si 1.89 3.54 -2.37", "Si -4.59 -0.07 -3.47", "Si -1.69 2.68 -3.48", "Si -1.81 -2.81 -3.51", "Si 3.74 -2.72 -3.51", "Si 1.02 -0.02 -3.59", "Si 3.64 2.65 -3.61", "Si -3.13 1.29 -4.78", "Si -0.45 -1.38 -4.83", "Si 2.35 1.28 -5.00"]}, "run_times": ["r²SCAN relaxation in VASP (176 atoms): 3,871 s on 32 vCPUs (AMD EPYC).", "single points of a free atom or molecule in VASP, in several spin states (r²SCAN) (1 atoms): 30 s on 16 vCPUs (AMD EPYC).", "a leg of a r²SCAN trajectory in VASP, 7 runs (177 atoms): 5,225 to 11,606 s each on 32 vCPUs (AMD EPYC, Intel Xeon).", "single points in VASP (r²SCAN, r²SCAN+rVV10, PBEsol, RPBE), 2 runs (176 to 177 atoms): 600 to 1,238 s each on 32 vCPUs (AMD EPYC).", "single points of a free atom or molecule in VASP, in several spin states (r²SCAN, r²SCAN+rVV10, PBEsol, RPBE) (1 atoms): 65 s on 16 vCPUs (AMD EPYC).", "r²SCAN single point in VASP, with Bader's charges by critic2 (176 atoms): 1,008 s on 32 vCPUs (AMD EPYC)."]}